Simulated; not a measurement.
{"formula": "Sr0.381Ba0.619TiO3", "space_group": "Pm-3m", "property": "random alloy", "of": {"alloy": "Sr1-xBaxTiO3", "x": 0.619}, "method": {"name": "r²SCAN on a special quasirandom cell of 105 atoms, at 0 K and without the entropy of mixing; the gap is HSE06's without spin–orbit coupling, self-consistent on one k-point, plus what a dense mesh adds in the end members, and with degenerate band edges averaged", "program": "The DFT code, and icet 4.0 for the arrangement", "known_error": "We have no test on such alloys, and in our tests on seven alloys with a gap and no moments, whose interaction parameters were between 0 and 0.25 eV, those lay 0.03 eV from measured or fitted values on average, usually above."}, "notes": ["The distances are means over each shared site's 12 nearest atoms in the structure that is given, and leave out any bond that the cell has formed since.", "Our list of phases has no other structure of this formula, so none was compared."], "caution": "Some of these results are doubtful; see the notes after them.", "values": {"band_gap_eV": null, "end_members_gaps_in_this_structure_eV": {"SrTiO3": 3.34, "BaTiO3": 3.22}, "mixing_energy_meV_per_atom": -0.4, "interaction_parameter_eV_per_shared_site": -0.009, "formation_energy_eV_per_atom": -3.421, "density_g_per_cm3": 5.64, "volume_Å3_per_atom": 12.61, "volume_above_vegards_law_percent": 1.4, "mean_lengths_of_the_given_structures_bonds_Å": {"Sr–O": 2.79, "Ba–O": 2.83}}, "structure": {"cell": {"a": 3.98}, "sites": [[{"Sr": 0.381, "Ba": 0.619}, "1a", 0, 0, 0], ["Ti", "1b", 0.5, 0.5, 0.5], ["O", "3c", 0, 0.5, 0.5]], "relaxed_in": "r²SCAN", "starting_structure": "one between the relaxed SrTiO3 and BaTiO3, both begun in the structure of SrTiO3, which is a measured one from the Crystallography Open Database"}, "ground_state": {"method": "r²SCAN", "program": "dft", "energy_above_hull_meV_per_atom": 5}, "notes_on_the_results": {"notes": ["The cell didn't keep the structure that is given, since the atoms of one kind of site moved 0.11 Å together, so its values are those of a distorted form.", "Its gap in HSE06 has no value. Taken as they stand, this cell's levels give 3.83 eV, but that is 0.6 eV above the line between the end members' gaps, which may come from a distortion that they weren't free to make, or from so small a cell's lack of the clusters that would narrow it.", "By a learned potential, BaTiO3 would distort in this structure and gain 8 meV per atom. Its energy and volume leave that out, while the alloy's cell was free to distort, so the mixing energy may be too low, and the departure from Vegard's law may be the distortion's.", "Among measured and predicted phases the hull is of BaTiO3 (R3m) and SrTiO3 (I4/mcm), and lies 5 meV per atom below the end members in this structure, from which the mixing energy is taken.", "The structure is the supercell's average, in SrTiO3's symmetry, and the atoms lie up to 0.14 Å from its sites. A learned potential took the relaxation's first steps, and DFT finished it.", "The formation energy is relative to bcc Ba, fcc Sr (ferromagnetic in r²SCAN, unlike the real metal; the moments lower it by about 8 meV per atom), ω-Ti (lower in r²SCAN than its usual form) and O₂ molecules."]}, "run_times": {"this_property": ["r²SCAN single point, 6 runs (5 atoms): from 2 s (686 k-points) to 12 s (128 k-points, spin-polarised) on 4 vCPUs (Intel Xeon), summing to 33 s.", "r²SCAN relaxation, 2 runs (5 atoms, 128 k-points, 3 steps): 3 to 11 s each on 4 vCPUs (Intel Xeon).", "r²SCAN relaxation (105 atoms, 2×2×2 k-mesh, 6 steps): 12 min on 16 vCPUs (AMD EPYC).", "r²SCAN single point with band energies, 6 runs (5 atoms): from 2 s to 7 s (both of those: 128 k-points, bands at 44 k-points) on 4 vCPUs (Intel Xeon), summing to 20 s.", "r²SCAN single point with band energies (105 atoms, 1 k-point, bands at 2 k-points): 99 s on 16 vCPUs (AMD EPYC).", "The learned potential PET-MAD, first guess at the structure, which DFT may not use (5 atoms): 12 s on 4 vCPUs (AMD EPYC).", "The learned potential PET-MAD, relaxations of the shaken end members, with the choice of their supercell (105 atoms): 7.1 min on 4 vCPUs (AMD EPYC).", "HSE06 single point with band energies, 4 runs (5 atoms, bands at 2 k-points): from 5 s (128 k-points) to 10 s (21 k-points) on 16 vCPUs (Intel Xeon), summing to 29 s.", "icet and the learned potential PET-MAD, search for a special quasirandom structure, and its relaxation to start DFT from (105 atoms): 78 s on 4 vCPUs (AMD EPYC).", "r²SCAN+SOC single point with band energies, 2 runs (5 atoms, 21 k-points, bands at 2 k-points): 7 to 8 s each on 4 vCPUs (Intel Xeon).", "HSE06 single point with unfolded bands (105 atoms, 1 k-point, bands at 2 k-points): 14 min on 16 vCPUs (Intel Xeon).", "Together these used 8.1 vCPU-hours.", "Its runs, timed or not, include those on its pure end members."]}}